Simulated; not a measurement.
{"formula": "Ba3InAlGe2", "space_group": "Imm2", "property": "plasma frequency and Fermi velocity", "method": {"name": "r²SCAN", "program": "The DFT code and BoltzTraP2 26.3.1", "known_error": "In our tests on 28 metals, its plasma frequencies missed the measured ones by 13% in the median and were mostly too high, most of all in the magnets Fe and FeSn, at 1.7 and 2.6 times the measured."}, "notes": ["BoltzTraP2 interpolated the bands from 433 irreducible k-points. The sums over the Fermi surface are at 300 K, without spin–orbit coupling. The plasma frequency is Drude's, unscreened. All electrons are taken to have one mean free path λ, which isn't calculated. Correlations that make electrons heavier are left out."], "values": {"plasma_frequency_eV": 2.06, "rms_fermi_velocity_1e5_m_per_s": 3.66, "resistivity_times_mean_free_path_1e-16_ohm_m2": 45.3, "lowest_plasma_frequency_eV": 0.63, "highest_plasma_frequency_eV": 2.86, "resistivity_times_mean_free_path_along_best_axis_1e-16_ohm_m2": 24.2, "resistivity_times_mean_free_path_along_worst_axis_1e-16_ohm_m2": 456}, "structure": {"cell": {"a": 4.43, "b": 5.176, "c": 20.357}, "sites": [["Ba", "2a", 0, 0, 0], ["Ba", "2a", 0, 0, 0.369], ["Ba", "2b", 0, 0.5, 0.6824], ["In", "2b", 0, 0.5, 0.2474], ["Al", "2b", 0, 0.5, 0.1158], ["Ge", "2a", 0, 0, 0.5485], ["Ge", "2a", 0, 0, 0.8256]], "relaxed_in": "r²SCAN", "starting_structure": "a calculated one from the Open Quantum Materials Database"}, "ground_state": {"method": "r²SCAN", "program": "dft", "energy_above_hull_meV_per_atom": 17, "magnetic_order": "none"}, "notes_on_the_results": {"notes": ["The plasma frequency is 2.86 eV along a, 2.04 along b and 0.63 along c, with a root mean square of 2.06. On their own k-mesh, these sums have 0.40 states per eV and atom at the Fermi level.", "The resistivity times λ is 24.2 × 10⁻¹⁶ Ω m² along a, 44.2 along b and 456 along c, with a harmonic mean of 45.3."]}, "run_times": {"this_property": ["r²SCAN single point with band energies (7 atoms, 240 k-points, bands at 73 k-points): 36 s on 4 vCPUs (AMD EPYC).", "r²SCAN single point with band energies, 4 runs (7 atoms, 240 k-points): from 12 s to 17 s (both of those: bands at 320 k-points) on 16 vCPUs (AMD EPYC), summing to 56 s.", "BoltzTraP2, band interpolation and Boltzmann transport, 3 runs (7 atoms, 3 bands): from 2 s (73 irreducible k-points) to 3 s (433 irreducible k-points) on 4 vCPUs (AMD EPYC), summing to 8 s.", "Together these used 18 vCPU-minutes."]}}